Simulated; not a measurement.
{"formula": "CaMg2(SO4)3", "space_group": "P6_3/m", "property": "band gap under pressure", "method": {"name": "r²SCAN, from cells of slightly less and more volume with the shape and atoms relaxed, at 0 K", "program": "dft", "known_error": "In our tests of r²SCAN on nine mostly stiff crystals without moments, the gap's dE/d ln V was on average 1.0 eV from the measured one and its dE/dP 7 meV per GPa, though a soft crystal's error per GPa can be many times that."}, "notes": ["The remaining notes are on the crystal's structure and ground state.", "The gap in r²SCAN is typically 20 to 30% too narrow, by our tests."], "caution": "Some of these results are doubtful; see the notes after them.", "structure": {"cell": {"a": 8.323, "c": 7.381}, "sites": [["Ca", "2b", 0, 0, 0], ["Mg", "4f", "1/3", "2/3", 0.0484], ["S", "6h", 0.3624, 0.033, 0.25], ["O", "6h", 0.0441, 0.203, 0.25], ["O", "6h", 0.1254, 0.5235, 0.25], ["O", "12i", 0.1442, 0.7052, 0.5854]], "relaxed_in": "r²SCAN", "starting_structure": "a calculated one from the Materials Project"}, "values": {"gap_slope_with_pressure_meV_per_GPa": 144, "gap_slope_with_log_volume_eV": -4.57, "least_direct_gap_slope_with_log_volume_eV": null, "hydrostatic_bulk_modulus_GPa": 31.6}, "ground_state": {"method": "r²SCAN", "program": "dft", "energy_above_hull_meV_per_atom": 6, "band_gap_eV": 6.62, "magnetic_order": "none"}, "notes_on_the_results": {"notes": ["With 2% less and more volume (steps of 0.02 in ln V), and the shape and atoms relaxed, the pressure changes by +0.64 and −0.63 GPa, which is a bulk modulus of 31.6 GPa. Each 1% of volume changes a by 0.52% and c by −0.04%.", "The r²SCAN gap changes by +90 meV when squeezed and by −93 meV when stretched, so dE/d ln V is −4.57 eV and dE/dP is 144.5 meV per GPa.", "The least direct gap changes by +86 meV when squeezed and by −116 meV when stretched. Those make no single slope. The squeezed side alone gives a dE/d ln V of −4.31 eV and the stretched side −5.79, and neither counts as a result."]}, "run_times": {"this_property": ["r²SCAN relaxation in a fixed cell, 5 runs (36 atoms, 5×5×5 k-mesh): from 12 s (3 steps) to 24 s (6 steps) on 16 vCPUs, summing to 86 s.", "r²SCAN single point with band energies, 3 runs (36 atoms, 3×3×3 k-mesh, bands at 22 k-points): 9 to 10 s each on 16 vCPUs (AMD EPYC), summing to 29 s.", "Together these used 31 vCPU-minutes."]}}